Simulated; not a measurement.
{"formula": "BaSm2FeS5", "space_group": "I4/mcm", "property": "relaxed structure and formation energy", "method": {"name": "r²SCAN", "program": "our DFT code", "known_error": "On compounds of trivalent lanthanides with 4f in the core in our tests, it missed measured volumes by 1.5% and five formation enthalpies by 0.1 eV per atom on average. Its competing phases and elements may have used any of our builds. Put on one zero, their energies agreed within 0.13 meV per atom in nine of ten, but about one magnetic run in fifty ended in another state."}, "notes": ["A learned potential took the relaxation's first steps, and DFT finished it. No distortion of lower symmetry was looked for, except any that an order of spins or orbitals brings, so the crystal may be unstable against one.", "The hull is built from a list of measured and predicted phases of these elements, in the same method. Most of those were relaxed by a learned potential and then loosely by DFT, which in a few left the potential's cell as it was.", "A label such as S1 counts that element's sites, in the structure's order.", "Our list of phases has no other structure of this formula, so none was compared.", "Sm is calculated as trivalent, with its 4f electrons held in the core, so their moment and levels are left out. Its PAW file is pslibrary's, regenerated with an added f projector that was set by agreement with VASP.", "r²SCAN can choose the wrong magnetic order, or give one to a crystal that really has none."], "caution": "Some of these results are doubtful; see the notes after them.", "values": {"formation_energy_eV_per_atom": -2.007, "energy_above_hull_meV_per_atom": 27, "band_gap_eV": 0.44, "gap_is_direct": false, "least_direct_gap_eV": 0.56, "density_g_per_cm3": 5.28, "volume_Å3_per_atom": 22.84, "magnetic_order_without_4f_moments": "ferromagnetic", "kind_of_order_is_decided_in_this_method": false, "net_moment_without_4f_moments_μB_per_formula_unit": 4.0, "dimensions_of_bonding": 3, "is_polar": false, "nearest_neighbours_Å": {"Fe–S": 2.27, "Sm–S": 2.76, "Ba–S": 3.37}, "neighbours": {"Ba": "10 S (8 at 3.37 and 2 at 3.38 Å)", "Sm": "8 S (2 at 2.76, 2 at 2.92 and 4 at 3.02 Å) and 1 Sm at 3.57 Å", "Fe": "4 S at 2.27 Å [FeS₄ tetrahedron, angles 92 to 119°]", "S1": "4 Sm at 2.92 Å and 2 Ba at 3.38 Å", "S2": "1 Fe at 2.27 Å, 3 Sm (1 at 2.76 and 2 at 3.02 Å) and 2 Ba at 3.37 Å"}, "shortest_distances_of_other_pairs_Å": {"Sm–Fe": 3.82, "Ba–Fe": 3.9}, "lowest_mixture_of_other_formulas": [{"formula": "BaSm2S4", "space_group": "Pnma", "share_of_atoms": 0.389, "formation_energy_eV_per_atom": -2.456, "structure_is_from": "the Materials Project"}, {"formula": "BaFe2S3", "space_group": "Amm2", "share_of_atoms": 0.333, "formation_energy_eV_per_atom": -1.238, "structure_is_from": "the Materials Project"}, {"formula": "Sm2S3", "space_group": "Pnma", "share_of_atoms": 0.278, "formation_energy_eV_per_atom": -2.397, "structure_is_from": "the Materials Project"}], "energy_above_that_mixture_meV_per_atom": 27}, "structure": {"cell": {"a": 7.801, "c": 13.515}, "sites": [["Ba", "4a", 0, 0, 0.25], ["Sm", "8h", 0.162, 0.662, 0], ["Fe", "4b", 0, 0.5, 0.25], ["S", "4c", 0, 0, 0], ["S", "16l", 0.1484, 0.6484, 0.3663]], "relaxed_in": "r²SCAN", "before_relaxation": {"source": "a calculated one from the Materials Project", "space_group": "I4/mcm", "cell": {"a": 7.821, "c": 13.486}, "sites": [["Ba", "4a", 0, 0, 0.25], ["Sm", "8h", 0.1619, 0.6619, 0], ["Fe", "4b", 0, 0.5, 0.25], ["S", "4c", 0, 0, 0], ["S", "16l", 0.1476, 0.6476, 0.3661]]}}, "notes_on_the_results": {"notes": ["Through its 10 S, Ba shares faces with 8 Sm, edges with 4 Ba and 4 Fe, and corners with 2 Ba and 8 Sm. Through its 8 S, Sm shares faces with 4 Ba and 5 Sm, edges with 2 Fe, and corners with 4 Ba, 2 Sm and 2 Fe. Through its 4 S, Fe shares edges with 4 Ba and 4 Sm, and corners with 4 Sm.", "The formation energy is relative to bcc Ba, rhombohedral Sm (with weak antiferromagnetic 5d moments in r²SCAN; another order or stacking of that metal may lie slightly lower), ferromagnetic bcc Fe and orthorhombic S₈.", "The relaxed crystal is itself among the listed phases, one from the Materials Project, and the Materials Project or the COD lists a sample in its space group.", "Formation energies here have false steps from one lanthanide to the next. The energy above the hull mostly cancels these steps. These calculations overstate the lanthanides' contraction. In our r²SCAN tests against measured cells, insulators' volumes were typically 2% too large with Pr or Nd and 1 to 2% too small with Dy to Tm, against 0.5% too large with Y, La or Lu. Sm's empty 4f level may really lie below the conduction band, and narrow the gap.", "The magnetic order is undecided, since the lowest states are too close to rank with confidence.", "The gap depends on the order: in r²SCAN and on the same k-points, another state, with opposed spins and no net moment, has a gap that is 0.12 eV wider.", "A distortion to a lower symmetry shifts atoms by up to 0.05 Å, which is averaged out in the structure that is given. Before that averaging, Fe has 4 S (2 at 2.24 and 2 at 2.30 Å). Without that distortion it may have no gap.", "The band gap is indirect, from Γ to a point near k = (0.64, 0.36, 0). Both edges of the gap belong to the minority spin. The least direct gap within one spin lies at a point near k = (0.63, 0.36, 0). Here k is in the reciprocal axes of the conventional cell.", "Without a U, the gap in r²SCAN of a compound with moments on an open d shell can be several times too narrow.", "The search for the ground state also went on from the structure and moments of another calculation of this crystal, which had ended lower than its usual starts, and whose times aren't counted here."]}, "run_times": {"relaxation_and_ground_state": ["The learned potential PET-OMat, first guess at the structure, which DFT may not use (18 atoms): 7 s on 4 vCPUs (Intel Xeon).", "Our DFT code, r²SCAN single point, 2 runs (18 atoms): 16 s (3×3×3 k-mesh, spin-polarised) and 16 s (5×5×5 k-mesh, light settings) on 4 vCPUs (AMD EPYC).", "Our DFT code, r²SCAN single point, 16 runs (spin-polarised): from 11 s (18 atoms, 5×5×5 k-mesh, light settings) to 5.1 min (36 atoms, 60 k-points) on 16 vCPUs, summing to 20 min.", "Our DFT code, r²SCAN relaxation, 6 runs (spin-polarised): from 19 s (18 atoms, 5×5×5 k-mesh, 5 steps) to 3.3 min (36 atoms, 60 k-points, 2 steps) on 16 vCPUs, summing to 11 min.", "Our DFT code, r²SCAN single point with band energies, 3 runs (18 atoms, 5×5×5 k-mesh, spin-polarised): from 62 s (bands at 38 k-points) to 3.8 min (bands at 198 k-points) on 16 vCPUs (Intel Xeon), summing to 6.0 min.", "Together these used 9.9 vCPU-hours."]}}